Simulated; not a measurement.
{"formula": "Gd2IrPb", "space_group": "P4/mmm", "property": "Bader charges", "method": {"name": "r²SCAN, with Bader's analysis of the density", "program": "our DFT code", "known_error": "In our tests on over 100 crystals, our DFT code's and VASP's mean charges of an element differed by 0.01 e in the median, and by about 0.3 e at most, in perchlorates, where our DFT code's match a calculation with all the electrons."}, "notes": ["A Bader charge is not an oxidation state: in a salt it's usually smaller, and in an alloy it also counts how the atoms share the space.", "Our own script averages the atoms' charges, and gives any maximum of the density on a bond between two like atoms of a non-metal or metalloid to those atoms.", "Electrons between the atoms, as in an electride, count as an atom's unless the density has a maximum there.", "The values leave out spin–orbit coupling.", "The remaining notes are on the crystal's structure and ground state.", "r²SCAN can give a metal moments that are too large, or that the real one lacks, and can choose the wrong order."], "structure": {"cell": {"a": 3.434, "c": 8.334}, "sites": [["Gd", "2g", 0, 0, 0.2075], ["Ir", "1c", 0.5, 0.5, 0], ["Pb", "1d", 0.5, 0.5, 0.5]], "relaxed_in": "r²SCAN", "starting_structure": "a calculated one from the Alexandria database"}, "values": {"mean_charges_e": {"Gd": 1.41, "Ir": -1.8, "Pb": -1.01}, "mean_basin_volumes_Å3": {"Gd": 18.3, "Ir": 27.2, "Pb": 34.4}}, "ground_state": {"method": "r²SCAN", "program": "our DFT code", "energy_above_hull_meV_per_atom": 59, "magnetic_order": "antiferromagnetic"}, "run_times": {"this_property": ["Our DFT code, r²SCAN single point with Bader charges (8 atoms, 1,152 k-points, spin-polarised): 31 s on 16 vCPUs (AMD EPYC)."]}}